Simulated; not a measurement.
{"formula": "SrPd9Pt3", "space_group": "C2/m", "property": "relaxed structure and formation energy", "method": {"name": "r²SCAN", "program": "dft", "known_error": "On alloys and other crystals with few anions or none in our tests, it missed measured formation enthalpies by 0.05 eV per atom and volumes by 1.5% on average. Its competing phases and elements may have used any of our builds. Put on one zero, their energies agreed within 0.13 meV per atom in nine of ten, but about one magnetic run in fifty ended in another state."}, "notes": ["A learned potential took the relaxation's first steps, and DFT finished it. No distortion of lower symmetry was looked for, except any that an order of spins or orbitals brings, so the crystal may be unstable against one.", "The values with spin–orbit coupling rest on a further run, with no atom moved. All the others leave it out.", "The hull is built from a list of measured and predicted phases of these elements, in the same method. Most of those were relaxed by a learned potential and then loosely by DFT, which in a few left the potential's cell as it was.", "In our tests the cohesive energies of 22 transition metals missed by 0.4 eV per atom on average, and a compound carries its elements' errors in proportion.", "The states at the Fermi level are averaged over about 0.1 eV.", "A label such as Pd1 counts that element's sites, in the structure's order.", "The formation energy is relative to fcc Sr (ferromagnetic in r²SCAN, unlike the real metal; the moments lower that metal by about 8 meV per Sr atom), fcc Pd (ferromagnetic in r²SCAN, unlike the real metal; the moments lower that metal by about 10 meV per Pd atom) and fcc Pt.", "Our list of phases has no other structure of this formula, so none was compared."], "structure": {"cell": {"a": 5.268, "b": 12.868, "c": 6.938, "beta": 112.05}, "sites": [["Sr", "2a", 0, 0, 0], ["Pd", "2d", 0, 0.5, 0.5], ["Pd", "8j", 0.1121, 0.3882, 0.224], ["Pd", "8j", 0.171, 0.1758, 0.3513], ["Pt", "2c", 0, 0, 0.5], ["Pt", "4e", 0.25, 0.25, 0]], "relaxed_in": "r²SCAN", "before_relaxation": {"source": "a calculated one from the Alexandria database", "space_group": "C2/m", "cell": {"a": 5.314, "b": 12.997, "c": 7.008, "beta": 112.06}, "sites": [["Sr", "2a", 0, 0, 0], ["Pd", "2d", 0, 0.5, 0.5], ["Pd", "8j", 0.1121, 0.3883, 0.2237], ["Pd", "8j", 0.171, 0.1758, 0.3511], ["Pt", "2c", 0, 0, 0.5], ["Pt", "4e", 0.25, 0.25, 0]]}}, "values": {"formation_energy_eV_per_atom": -0.204, "energy_above_hull_meV_per_atom": 57, "cohesive_energy_eV_per_atom": 4.49, "band_gap_eV": 0.0, "states_at_fermi_level_per_eV_per_atom": 1.16, "unenhanced_sommerfeld_coefficient_mJ_per_K2_per_mol_of_atoms": 2.74, "density_g_per_cm3": 12.42, "volume_Å3_per_atom": 16.77, "magnetic_order": "none", "formation_energy_with_spin_orbit_eV_per_atom": -0.206, "band_gap_with_spin_orbit_eV": 0.0, "states_at_fermi_level_with_spin_orbit_per_eV_per_atom": 1.08, "dimensions_of_bonding": 3, "is_polar": false, "nearest_neighbours_Å": {"Pd–Pd": 2.63, "Pd–Pt": 2.63, "Pt–Pt": 2.63, "Sr–Pd": 3.2}, "neighbours": {"Sr": "14 Pd at 3.20 to 3.48 Å and 6 Pt (2 at 3.47 and 4 at 3.48 Å)", "Pd1": "8 Pd (4 at 2.63 and 4 at 2.80 Å), 2 Pt at 2.63 Å and 2 Sr at 3.48 Å [icosahedron]", "Pd2": "7 Pd at 2.63 to 2.90 Å, 3 Pt at 2.64 Å and 2 Sr at 3.32 and 3.33 Å [distorted icosahedron]", "Pd3": "10 Pd at 2.70 to 3.30 Å, 3 Pt (1 at 2.77, 1 at 2.78 and 1 at 2.79 Å) and 1 Sr at 3.20 Å", "Pt1": "10 Pd (2 at 2.63, 4 at 2.64 and 4 at 2.77 Å) and 2 Sr at 3.47 Å [icosahedron]", "Pt2": "2 Pt at 2.63 Å, 8 Pd (4 at 2.64, 2 at 2.78 and 2 at 2.79 Å) and 2 Sr at 3.48 Å [icosahedron]"}, "lowest_mixture_of_other_formulas": [{"formula": "Pd", "share_of_atoms": 0.538}, {"formula": "SrPd2Pt3", "space_group": "P6/mmm", "share_of_atoms": 0.462, "formation_energy_eV_per_atom": -0.566, "structure_is_from": "OQMD"}], "energy_above_that_mixture_meV_per_atom": 57}, "notes_on_the_results": {"notes": ["No lower state came from starting with parallel or opposed spins."]}, "run_times": {"relaxation_and_ground_state": ["The learned potential PET-MAD, first guess at the structure, which DFT may not use (13 atoms): 18 s on 4 vCPUs (Intel Xeon).", "r²SCAN single point, 2 runs (13 atoms): 45 s (48 k-points, spin-polarised) and 47 s (192 k-points, light settings) on 4 vCPUs (Intel Xeon).", "r²SCAN single point, 20 runs (13 atoms): from 10 s to 56 s (both of those: 192 k-points, spin-polarised, light settings) on 16 vCPUs, summing to 6.9 min.", "r²SCAN relaxation (13 atoms, 192 k-points, 5 steps): 20 s on 16 vCPUs (Intel Xeon).", "r²SCAN single point with band energies (13 atoms, 240 k-points, bands at 338 k-points): 21 s on 16 vCPUs (AMD EPYC).", "r²SCAN single point with density of states (13 atoms, 108 k-points, 864-point k-mesh for the density of states): 32 s on 16 vCPUs (Intel Xeon).", "r²SCAN+SOC single point with density of states (13 atoms, 108 k-points, 864-point k-mesh for the density of states): 64 s on 16 vCPUs (AMD EPYC).", "Together these used 2.6 vCPU-hours."]}}